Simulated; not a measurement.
{"formula": "VCo5Ga4", "space_group": "P4/mmm", "property": "plasma frequency and Fermi velocity", "method": {"name": "r²SCAN", "program": "The DFT code and BoltzTraP2 26.3.1", "known_error": "In our tests on 28 metals, its plasma frequencies missed the measured ones by 13% in the median and were mostly too high, most of all in the magnets Fe and FeSn, at 1.7 and 2.6 times the measured."}, "notes": ["BoltzTraP2 interpolated the bands from 2820 irreducible k-points. The sums over the Fermi surface are at 300 K, without spin–orbit coupling, averaged over magnetic domains. The plasma frequency is Drude's, unscreened. All electrons are taken to have one mean free path λ, which isn't calculated. Correlations that make electrons heavier are left out.", "These are the figures of the magnetic order that is given, and can change much with that order.", "The remaining notes are on the crystal's structure and ground state.", "r²SCAN puts the magnetic metals Cr, Fe and Co too low in energy beside many of their compounds, so one that has been made can seem unstable, most of all where that element is among its competing phases.", "r²SCAN can give a metal moments that are too large, or that the real one lacks, and can choose the wrong order."], "caution": "The crystal's structure or ground state is in some doubt; see the notes after the results.", "structure": {"cell": {"a": 2.858, "c": 14.416}, "sites": [["V", "1a", 0, 0, 0], ["Co", "1d", 0.5, 0.5, 0.5], ["Co", "2h", 0.5, 0.5, 0.0974], ["Co", "2h", 0.5, 0.5, 0.301], ["Ga", "2g", 0, 0, 0.2009], ["Ga", "2g", 0, 0, 0.4004]], "relaxed_in": "r²SCAN", "starting_structure": "a calculated one from the Alexandria database"}, "values": {"plasma_frequency_eV": 2.57, "rms_fermi_velocity_1e5_m_per_s": 2.48, "resistivity_times_mean_free_path_1e-16_ohm_m2": 21.1, "lowest_plasma_frequency_eV": 1.98, "highest_plasma_frequency_eV": 2.82, "resistivity_times_mean_free_path_along_best_axis_1e-16_ohm_m2": 17.7, "resistivity_times_mean_free_path_along_worst_axis_1e-16_ohm_m2": 34.5}, "ground_state": {"method": "r²SCAN", "program": "dft", "energy_above_hull_meV_per_atom": 43, "magnetic_order": "antiferromagnetic"}, "notes_on_the_results": {"notes": ["The plasma frequency is 2.82 eV in the ab plane and 1.98 along c, with a root mean square of 2.57. On their own k-mesh, these sums have 0.48 states per eV and atom at the Fermi level.", "The resistivity times λ is 17.7 × 10⁻¹⁶ Ω m² in the ab plane and 34.5 along c, with a harmonic mean of 21.1.", "The remaining notes are on the crystal's structure and ground state.", "In its magnetic order, a distortion strains the crystal by up to 1.4%, which is averaged out in the structure that is given."]}, "run_times": {"this_property": ["r²SCAN single point with band energies, 19 runs (20 atoms, 392 k-points, spin-polarised): from 51 s (bands at 77 k-points) to 2.1 min (bands at 320 k-points) on 16 vCPUs (AMD EPYC), summing to 31 min.", "BoltzTraP2, band interpolation and Boltzmann transport, 5 runs (20 atoms, 20 bands): from 5 s (77 irreducible k-points) to 53 s (2,820 irreducible k-points) on 4 vCPUs (AMD EPYC), summing to 80 s.", "Together these used 8.4 vCPU-hours."]}}